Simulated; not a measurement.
{"formula": "Mo3Al", "space_group": "Pm-3n", "property": "pair of antisites", "of": {"defect": "Al and Mo on each other's sites", "charge": 0}, "method": {"name": "r²SCAN supercell, relaxed in a fixed cell", "program": "dft", "known_error": "It wasn't checked against measurement; in seven tests a larger cell changed it by up to 0.34 eV, and may change it by more where the two atoms aren't neighbours or leave their sites."}, "notes": ["Two nearby atoms of unlike elements, from among Al and Mo, were exchanged in a supercell of 64 atoms that repeats every 9.9 Å, and all atoms were relaxed in the fixed cell."], "structure": {"cell": {"a": 4.946}, "sites": [["Mo", "6c", 0.25, 0, 0.5], ["Al", "2a", 0, 0, 0]], "relaxed_in": "r²SCAN", "starting_structure": "a calculated one from the Materials Project"}, "values": {"energy_to_exchange_two_nearby_atoms_eV": 2.48}, "ground_state": {"method": "r²SCAN", "program": "dft", "energy_above_hull_meV_per_atom": 0, "magnetic_order": "none"}, "notes_on_the_results": {"notes": ["The pair is Al–Mo (2.76 Å), whose exchange takes 2.48 eV.", "The mean distance to the atoms that were nearest to each site goes from 2.76 to 2.78 Å with Mo on Al's site and from 2.67 to 2.67 Å with Al on Mo's site.", "A learned potential (PET-OMat) gave DFT its first guess, and found no other low minimum by pushing the atoms around this pair, leaving aside any in which it goes back."]}, "run_times": {"this_property": ["The learned potential PET-OMat, relaxations of a supercell with an antisite pair (64 atoms, 1 defect position): 17 s on 16 vCPUs (Intel Xeon).", "r²SCAN relaxation in a fixed cell, 2 runs (64 atoms, 3×3×3 k-mesh): 7.2 min (3 steps) and 13 min (6 steps) on 16 vCPUs.", "r²SCAN single point, 3 runs (64 atoms): from 6.0 min (3×3×3 k-mesh, spin-polarised) to 22 min (256 k-points) on 16 vCPUs, summing to 36 min.", "r²SCAN single point, 2 runs (8 atoms): 2 s (6×6×6 k-mesh) and 7 s (2,048 k-points) on 4 vCPUs (AMD EPYC).", "Together these used 15 vCPU-hours.", "Its runs, timed or not, include those on the perfect crystal."]}}